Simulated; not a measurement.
{"formula": "MnAl5", "space_group": "I4/mcm", "property": "Bader charges", "method": {"name": "r²SCAN, with Bader's analysis of the density", "program": "our DFT code", "known_error": "In our tests on over 100 crystals, our DFT code's and VASP's mean charges of an element differed by 0.01 e in the median, and by about 0.3 e at most, in perchlorates, where our DFT code's match a calculation with all the electrons."}, "notes": ["Sites are numbered by element in the order of the structure's list, and are given only where an element's atoms differ by 0.05 e or more.", "A Bader charge is not an oxidation state: in a salt it's usually smaller, and in an alloy it also counts how the atoms share the space.", "Our own script averages the atoms' charges, and gives any maximum of the density on a bond between two like atoms of a non-metal or metalloid to those atoms.", "Electrons between the atoms, as in an electride, count as an atom's unless the density has a maximum there.", "The remaining notes are on the crystal's structure and ground state.", "r²SCAN can give a metal moments that are too large, or that the real one lacks, and can choose the wrong order."], "values": {"mean_charges_e": {"Mn": -3.1, "Al": 0.62}, "charges_of_unlike_sites_e": {"Al1": 0.88, "Al2": 0.55}, "mean_basin_volumes_Å3": {"Mn": 26.3, "Al": 14.3}}, "structure": {"cell": {"a": 6.303, "c": 9.858}, "sites": [["Mn", "4a", 0, 0, 0.25], ["Al", "4c", 0, 0, 0], ["Al", "16l", 0.1601, 0.6601, 0.1445]], "relaxed_in": "r²SCAN", "starting_structure": "a calculated one from the Alexandria database"}, "ground_state": {"method": "r²SCAN", "program": "our DFT code", "energy_above_hull_meV_per_atom": 89, "magnetic_order": "antiferromagnetic"}, "run_times": {"this_property": ["Our DFT code, r²SCAN single point with Bader charges (24 atoms, 216 k-points, spin-polarised): 64 s on 16 vCPUs (AMD EPYC)."]}}